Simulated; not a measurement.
{"property": "adsorption energy", "adsorbate": "AlMe3", "adsorbate_name": "trimethylaluminium", "adsorbate_formula": "C3H9Al", "surface": "bare α-MoO₃(010)", "series": ["Adsorption of the methylaluminium chlorides on bare α-MoO₃(010), changing the number of Cl", "Adsorption of compounds of Al on bare α-MoO₃(010), changing the ligands", "Adsorption of the compounds MMe3 on bare α-MoO₃(010), changing the central atom M", "Adsorption of AlMe3 on bare oxides, changing the oxide"], "definition": "The energy of the slab with one adsorbate, less those of the relaxed clean slab and the free adsorbate, so that a negative one means binding. It has no zero-point, thermal or spin–orbit term.", "method": "Plane-wave PAW DFT, with a dipole correction and Gaussian smearing of 0.01 eV, extrapolated to none. r²SCAN+rVV10 relaxed the slabs at a cutoff of 570 eV with a shifted 2×2 mesh. rev-vdW-DF2, RPBE-D3 and HSE06-D3 are self-consistent single points on those structures, at 510 eV. D3 is the dftd3 library's, with zero damping for RPBE and Becke–Johnson damping for HSE06. The free adsorbate is in a box, at Γ, relaxed from a conformer that the learned potential OrbMol chose. The DFT code's cutoffs are the middle of a smooth edge, and its single points have its search for lower electronic states. The slab's runs have no spin, and that with the adsorbate was tested for a magnetic state. This state may have a partly filled band, so it and the clean slab also had single points with a shifted 4×4 mesh. Those move its energy in r²SCAN+rVV10 only by 0.00 eV, and the first mesh's values are kept.", "slab": "The slab was cut from the bulk crystal, with one double layer of octahedra, of which the lower Mo and two in three of their O are held. Its cell has 54 O and 18 Mo, and one adsorbate on one side, which is 0.77 per nm².", "search": "The learned potential PET-MAD with D3 and another learned potential proposed poses from 240 starts and 48 further moves. DFT took a few steps in 10 trials, and went on to relax 5. The search was for the whole molecule, and didn't look for its reactions, whose products may lie much lower. Starts were put in contact, so a barrier may lie between the gas and a structure here.", "known_errors": "Against 25 measured energies of small molecules on bare MgO, TiO₂ and ZnO, r²SCAN+rVV10 passed our check. It missed them by 0.12 eV on average (20% of their mean), always binding too strongly, and changes between like cases by 0.08 eV (23%). The other methods' errors in the energies were 9% in rev-vdW-DF2, 17% in RPBE-D3, 24% in HSE06-D3 and 19% in ωB97M-V. None of those adsorbates had Al, so this case counts as unchecked. In 76 adsorptions of molecules on silicon and, less often, its oxide and nitride, mostly weak ones, the mean differences from our values corrected to CCSD(T) were 8% (0.05 eV) for r²SCAN+rVV10, 10% for rev-vdW-DF2, 12% for ωB97M-V, 15% for RPBE-D3 and 17% for HSE06-D3. In 70 random cases, two searches that were at least as thorough as this one differed by over 0.05 eV in five (by up to 1.2 eV, or about 50%), and in a sixth only one of them found a minimum with the molecule whole. So a lower structure is missed in a few per cent or more. In 25 cases, 1.3 to 2 times the area moved the energy by 0.02 eV on average (1%), and 0.19 at most. In 27 cases on nine crystalline faces, a slab half as thick again moved it by 0.01 eV on average (1%) and 0.08 at most, but on rutile TiO₂(110) the thickness moved it by up to 0.3 eV (12%).", "notes": ["The face's indices are those of the setting Pbnm. The slab is one sheet, which is too thin for a step that removes Mo.", "The energies count from a single molecule, but its vapour can be largely dimers or larger clusters, from which it would bind less strongly."], "doubts": ["Some of these results are doubtful; see the notes after them."], "adsorption_energy_eV": {"r²SCAN+rVV10": -0.86, "rev-vdW-DF2": -0.79, "RPBE-D3": -0.71, "HSE06-D3": -0.68}, "agreement": "The 4 functionals agree on the sign. They span 0.18 eV, or 21% of r²SCAN+rVV10's value.", "the_same_from_half_of_Al2Me6_eV": {"r²SCAN+rVV10": -0.3, "rev-vdW-DF2": -0.35, "RPBE-D3": -0.3, "HSE06-D3": -0.15}, "lower_product_from_another_start": {"about": "So in r²SCAN+rVV10 the whole adsorbate is at best metastable. The barrier to this wasn't calculated and may be high, and other products may lie lower.", "mesh": "This state may have a partly filled band, so it and the clean slab also had single points with a shifted 4×4 mesh. Those raise its energy in r²SCAN+rVV10 by 0.08 eV (2% of the first value), and give the values here.", "binding": "Its Al is bonded to 2 O of the surface. It has rearranged. Within the adsorbate 1 Al–C bond opened and 1 C–C bond formed.", "energy_from_the_same_zero_eV": {"r²SCAN+rVV10": -3.35, "rev-vdW-DF2": -3.29, "RPBE-D3": -2.77, "HSE06-D3": null}, "why_null": {"HSE06-D3": "It was run only on the first mesh, which is too coarse for this state."}, "the_same_on_the_first_mesh_which_is_too_coarse_eV": {"r²SCAN+rVV10": -3.43, "rev-vdW-DF2": -3.36, "RPBE-D3": -2.84, "HSE06-D3": -2.98}}, "log10_of_the_desorption_rate_per_s": {"about": "Only an estimate, which takes the binding energy for the barrier. Its prefactor of 1e16 per second is assumed, and could be off by two or three powers of ten. Each 0.1 eV of error in the energy is about another, and r²SCAN+rVV10 mostly binds too strongly, so the true rate is probably higher, and may lie outside the range. A reaction may come first.", "150 °C": {"r²SCAN+rVV10": 6, "range_over_the_functionals": [6, 8]}, "300 °C": {"r²SCAN+rVV10": 8, "range_over_the_functionals": [8, 10]}}, "in_r²SCAN+rVV10": {"geometry": {"about": "A bond here is a distance within 0.4 Å of the sum of two covalent radii, or 0.3 Å with H.", "binding": "Its Al is bonded to 1 O of the surface.", "bonds_to_the_surface": {"adsorbate Al (which had bonds to 3 C) to surface O (which had bonds to 1 Mo)": {"ang": [1.9], "bond_index_ICOBI": [0.45]}}, "height_of_its_lowest_C_over_the_outermost_O_ang": 1.76, "its_most_changed_bonds_free_and_adsorbed_ang": {"Al–C": [[1.953, 1.994], [1.953, 1.987], [1.953, 1.973]]}, "angles_free_and_adsorbed_deg": {"at its bonded Al": [[120.0, 120.0, 120.0], [114.9, 117.5, 118.8]]}, "largest_move_in_the_slab_but_for_H_ang": {"O": 0.06}, "shortest_distance_to_its_periodic_images_ang": 6.48}, "parts_of_the_energy_eV": {"straining_the_slab": 0.11, "straining_the_adsorbate": 0.22, "between_its_periodic_images_without_the_slab": 0.0, "joining_the_two_in_those_shapes": -1.19}, "rVV10's_term_within_the_whole_eV": -0.3, "bader_charges_e": {"net_on_the_adsorbate's_atoms": 0.36, "at_its_closest_bonds_before_and_after": {"adsorbate Al (which had bonds to 3 C)": [2.35, 2.39], "surface O (which had bonds to 1 Mo)": [-0.7, -1.0]}}, "dipole_of_the_free_adsorbate_debye": 0.0, "shift_of_the_vacuum_level_on_adsorption_eV": -0.06, "structure": {"about": "In Å, from the slab's nearest atom, with z along the outward normal.", "cell_ang": [[11.036, 0.0, 0.0], [0.0, 11.71, 0.0], [0.0, 0.0, 27.0]], "adsorbate": ["Al -0.34 -0.27 1.85", "C -0.98 1.53 2.35", "H -0.22 2.30 2.22", "H -1.28 1.53 3.41", "H -1.86 1.81 1.77", "C -1.64 -1.76 1.77", "H -1.95 -1.96 0.74", "H -2.54 -1.49 2.32", "H -1.23 -2.68 2.18", "C 1.49 -0.79 2.45", "H 1.85 -1.66 1.90", "H 2.19 0.04 2.32", "H 1.43 -1.05 3.51"], "nearest_atoms_of_the_slab": ["O 0.00 0.00 0.00", "O -3.67 -3.90 0.01", "O -3.65 0.08 0.01", "O 3.73 0.05 0.01", "O 0.05 3.96 0.00", "O 0.08 -3.88 0.00", "O -3.64 -1.96 -1.85", "O -3.64 3.93 0.00", "O 0.04 -1.97 -1.87", "Mo -3.64 -3.71 -1.65", "O 3.72 -3.86 0.00", "O -1.80 -0.10 -2.20", "O -1.80 -4.00 -2.18", "Mo 0.05 -3.71 -1.65", "Mo 0.04 0.20 -1.71", "Mo -3.64 0.20 -1.65"]}}, "orbital_levels_from_the_vacuum_eV": {"about": "A thin slab's edges differ from a thick crystal's, and may be those of either face. An empty level within 1.2 eV of the vacuum is left out.", "r²SCAN+rVV10": {"clean_slab_over_the_whole_zone": {"highest_filled": -8.9, "lowest_empty": -6.58}, "free_adsorbate": {"highest_filled": -6.51}, "clean_slab_on_the_mesh": {"highest_filled": -9.01, "lowest_empty": -6.4}, "with_the_adsorbate_on_the_mesh": {"highest_filled": -6.56, "lowest_empty": -6.33, "shares_of_those_on_the_adsorbate": [0.91, 0.03]}}, "HSE06": {"clean_slab_over_the_whole_zone": {"highest_filled": -9.62, "lowest_empty": -6.35}, "free_adsorbate": {"highest_filled": -7.15}, "clean_slab_on_the_mesh": {"highest_filled": -9.74, "lowest_empty": -6.15}, "with_the_adsorbate_on_the_mesh": {"highest_filled": -6.94, "lowest_empty": -6.38, "shares_of_those_on_the_adsorbate": [0.9, 0.02]}}}, "notes_on_the_results": {"doubts": ["With the adsorbate the slab has little or no gap in r²SCAN+rVV10, so the energy may depend more than usual on the cell, the mesh and the functional.", "In the product from another start the highest filled level lies on the slab, and in HSE06 is 2.9 eV above that of the clean one, when both are counted from the vacuum on the slab's far side. That is close to the clean one's gap on the relaxations' mesh (3.6 eV), given that a transfer of charge also shifts the bands. So electrons have probably gone into the slab's conduction band. That energy may then depend more than usual on the coverage and the functional, and a self-trapped state, which could be lower, wasn't searched for."]}, "runs_below": "They are those on the slab with its adsorbate, and any that ran out of memory. The references' had like inputs, and are left out with their warnings. The first steps were stopped after six on purpose, which the DFT code can call a failure.", "run_times": ["relaxations with a learned potential, and not DFT (85 atoms): 25 s on one shared H100.", "search for poses with the learned potential PET-MAD-S 1.6.0 and D3 (85 atoms): 1,286 s on 16 vCPUs (AMD EPYC).", "r²SCAN+rVV10 first steps from several poses in the DFT code, 3 runs (85 atoms): 422 to 1,065 s each on 8 vCPUs (AMD EPYC).", "r²SCAN+rVV10 relaxation, 5 runs (85 atoms): 90 to 629 s each on 8 vCPUs (AMD EPYC, Intel Xeon).", "r²SCAN+rVV10 single point, 3 runs (85 atoms): 1,269 to 1,729 s each on 8 vCPUs (AMD EPYC).", "rev-vdW-DF2 and RPBE single points, 2 runs (85 atoms): 95 to 102 s each on 8 vCPUs (AMD EPYC).", "HSE06 single point, 2 runs (85 atoms): 20 to 25 s each on one H200.", "ωB97M-V single point (85 atoms): 72 s on one H200.", "run in the DFT code that needed more memory: 50 s on 8 vCPUs (AMD EPYC).", "r²SCAN+rVV10 single point, 2 runs (85 atoms): 720 to 2,249 s each on 16 vCPUs (Intel Xeon).", "rev-vdW-DF2 single point (85 atoms): 133 s on 16 vCPUs (Intel Xeon).", "RPBE single point (85 atoms): 267 s on 16 vCPUs (Intel Xeon)."]}